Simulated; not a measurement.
{"formula": "SrIr2O6", "space_group": "P-31m", "property": "band gap and magnetic moments under pressure", "method": {"name": "r²SCAN, from cells of slightly less and more volume with the shape and atoms relaxed, at 0 K", "program": "dft", "known_error": "In our tests of r²SCAN on nine mostly stiff crystals without moments, the gap's dE/d ln V was on average 1.0 eV from the measured one and its dE/dP 7 meV per GPa, though a soft crystal's error per GPa can be many times that, and those tests say nothing of a magnet's slopes."}, "notes": ["The remaining notes are on the crystal's structure and ground state.", "The ground state's two gaps alone don't show whether spin–orbit coupling has inverted the bands.", "With spin–orbit coupling a gap in r²SCAN is usually too narrow, unless the bands are inverted, so it needn't be nearer the real one than the gap without.", "The magnetic orders were compared without spin–orbit coupling, which is strong on Ir, and can change which is lowest.", "r²SCAN can choose the wrong magnetic order, or give one to a crystal that really has none."], "caution": "Some of these results are doubtful; see the notes after them.", "structure": {"cell": {"a": 5.246, "c": 5.305}, "sites": [["Sr", "1a", 0, 0, 0], ["Ir", "2d", "1/3", "2/3", 0.5], ["O", "6k", 0.3708, 0, 0.3025]], "relaxed_in": "r²SCAN", "starting_structure": "a calculated one, made by putting other elements into a structure from the Materials Project or the Crystallography Open Database and relaxing it with the learned potential PET-OMat"}, "values": {"gap_slope_with_pressure_meV_per_GPa": -11.3, "gap_slope_with_log_volume_eV": 1.06, "least_direct_gap_slope_with_log_volume_eV": 0.87, "log_moment_slope_with_log_volume": 0.27, "hydrostatic_bulk_modulus_GPa": 94.0}, "ground_state": {"method": "r²SCAN", "program": "dft", "energy_above_hull_meV_per_atom": 13, "band_gap_eV": 0.32, "band_gap_with_spin_orbit_eV": 0.13, "magnetic_order": "antiferromagnetic", "kind_of_order_is_decided_in_this_method": false}, "notes_on_the_results": {"notes": ["With 1% less and more volume (steps of 0.01 in ln V), and the shape and atoms relaxed, in the same magnetic order, the pressure changes by +0.96 and −0.92 GPa, which is a bulk modulus of 94.0 GPa. Each 1% of volume changes a by 0.12% and c by 0.74%.", "The r²SCAN gap changes by −11 meV when squeezed and by +10 meV when stretched, so dE/d ln V is 1.06 eV and dE/dP is −11.3 meV per GPa.", "The least direct gap changes by −9 meV when squeezed and by +8 meV when stretched, so its dE/d ln V is 0.87 eV and its dE/dP is −9.2 meV per GPa.", "The integral of the spin density's size, which is 0.37 μB per atom, changes by −0.28% when squeezed and by +0.26% when stretched, so d ln m/d ln V is 0.27.", "A slope of under 1 eV in the volume is within the method's error, so even its sign is unsure.", "Spin–orbit coupling more than halves the gap in r²SCAN, so these values, which leave it out, may be far off.", "The remaining notes are on the crystal's structure and ground state.", "The magnetic order is undecided, since the states that were compared may fill their orbitals differently.", "In its magnetic order, a distortion strains the crystal by up to 1.7% and shifts atoms by up to 0.04 Å, which is averaged out in the structure that is given.", "Without a U, the gap in r²SCAN of a compound with moments on an open d shell can be several times too narrow.", "By the formula's charges, its Ir has four 5d electrons, and in an octahedron spin–orbit coupling usually leaves such an ion with no moment (J = 0). So the real crystal may well have no moments on Ir, and no order of them. In our tests K₂OsBr₆ and Ba₂YIrO₆ kept their moments even with the coupling, though both are really non-magnetic (Warzanowski et al., doi:10.1103/PhysRevB.108.125120, 2023; and Hammerath et al., arXiv:1707.06027, 2017)."]}, "run_times": {"this_property": ["r²SCAN relaxation in a fixed cell, 7 runs (18 atoms, 150 k-points, spin-polarised): from 26 s (1 step) to 89 s (6 steps) on 16 vCPUs, summing to 5.9 min.", "r²SCAN single point with band energies, 3 runs (18 atoms, 150 k-points, bands at 51 k-points, spin-polarised): 19 to 22 s each on 16 vCPUs (AMD EPYC), summing to 62 s.", "Together these used 1.8 vCPU-hours."]}}